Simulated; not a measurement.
{"formula": "Ga27As26N", "space_group": "P1", "property": "point defect", "of": {"defect": "Ga vacancy", "site": ["Ga", "1a", 0.5194, 0.041, 0.8449]}, "method": {"name": "r²SCAN supercell at one k-point, searched from several starting structures in PBEsol, corrected for its size, and set against HSE06's band edges", "program": "VASP 6.6.1, with our DFT code for the band edges and the permittivity, and pydefect 0.10.1 for the correction", "known_error": "This sort of defect wasn't checked systematically, but donors' levels deeper than 0.1 eV were 0.4 eV from measured ones on average, and anion vacancies' 0.6 eV; formation energies were 0.5 eV off for Schottky and Frenkel pairs, nearly all in halides, and a like calculation of neutral oxygen vacancies was 0.8 eV off."}, "notes": ["Charges from +1 to −3 were calculated, in a supercell of 108 atoms whose images lie 13.8 Å apart. There, at one mean-value k-point, away from Γ, VASP relaxed 36 defect structures with PBEsol, and then, with r²SCAN, the best at each charge that the defect held. A relaxation stops, often at its first step in the second functional, once it is predicted to gain under 4 meV more in the first or 8 meV in the second, and that gain is counted. One that runs out of steps may have up to 50 meV left. The size correction (after Kumagai and Oba) uses a static permittivity of 14.1. Of three sites it is on the one that is lowest at a charge of −3, by 0.08 and 0.09 eV in PBEsol. Its other charges were started only there, and on another site its levels may differ. Of the 27 sites that Ga has, only three were calculated.", "At a charge of −1 or above, the vacancy's holes can bond the anions around it in many ways. So further starting structures brought those anions together, or moved one towards the empty site. The most promising new structures, if any, were also relaxed in r²SCAN, and count where it finds them clearly lower. A still lower one isn't ruled out.", "But for a few atoms, the crystal's cell is nearly 27 copies of a smaller one. The smaller cell's bands and phonon branches are folded into this one's zone, so a gap may be direct, or a state or mode lie at Γ, only by that folding.", "N₂ is taken as no richer than at 1000 K and 1 bar, and all else is at 0 K."], "caution": "Some of these results are doubtful; see the notes after them.", "structure": {"cell": {"a": 6.882, "b": 13.181, "c": 14.335, "alpha": 67.9, "beta": 85.42, "gamma": 85.01}, "sites": [["Ga", "1a", 0, 0, 0], ["Ga", "1a", 0.0177, 0.1609, 0.4059], ["Ga", "1a", 0.0405, 0.0774, 0.6989], ["Ga", "1a", 0.1148, 0.2237, 0.1156], ["Ga", "1a", 0.1475, 0.2975, 0.8168], ["Ga", "1a", 0.1812, 0.3713, 0.5194], ["Ga", "1a", 0.2198, 0.4449, 0.2231], ["Ga", "1a", 0.2599, 0.5225, 0.9256], ["Ga", "1a", 0.2938, 0.5942, 0.6295], ["Ga", "1a", 0.3386, 0.6636, 0.334], ["Ga", "1a", 0.3704, 0.7435, 0.0373], ["Ga", "1a", 0.4067, 0.8224, 0.7366], ["Ga", "1a", 0.4372, 0.8952, 0.4421], ["Ga", "1a", 0.482, 0.9686, 0.1477], ["Ga", "1a", 0.5194, 0.041, 0.8449], ["Ga", "1a", 0.573, 0.1292, 0.5289], ["Ga", "1a", 0.605, 0.1901, 0.2831], ["Ga", "1a", 0.6293, 0.2587, 0.9705], ["Ga", "1a", 0.6667, 0.3339, 0.6692], ["Ga", "1a", 0.7044, 0.3786, 0.3759], ["Ga", "1a", 0.7416, 0.4822, 0.0754], ["Ga", "1a", 0.7755, 0.5571, 0.7779], ["Ga", "1a", 0.8087, 0.6281, 0.4793], ["Ga", "1a", 0.8485, 0.6998, 0.1887], ["Ga", "1a", 0.8888, 0.7797, 0.8882], ["Ga", "1a", 0.9213, 0.8525, 0.5898], ["Ga", "1a", 0.9612, 0.9253, 0.2972], ["As", "1a", 0.0252, 0.804, 0.0298], ["As", "1a", 0.0615, 0.8817, 0.7291], ["As", "1a", 0.0897, 0.9627, 0.4333], ["As", "1a", 0.1371, 0.0294, 0.1391], ["As", "1a", 0.1745, 0.1032, 0.8408], ["As", "1a", 0.2103, 0.1797, 0.5378], ["As", "1a", 0.2466, 0.2488, 0.259], ["As", "1a", 0.2868, 0.3262, 0.9562], ["As", "1a", 0.3226, 0.3991, 0.6586], ["As", "1a", 0.368, 0.4664, 0.363], ["As", "1a", 0.3983, 0.5482, 0.066], ["As", "1a", 0.4342, 0.6257, 0.7666], ["As", "1a", 0.4671, 0.6983, 0.4716], ["As", "1a", 0.5096, 0.7718, 0.1768], ["As", "1a", 0.5456, 0.8452, 0.8783], ["As", "1a", 0.5833, 0.927, 0.577], ["As", "1a", 0.6216, 0.9983, 0.2883], ["As", "1a", 0.6572, 0.0671, 0.9875], ["As", "1a", 0.6947, 0.1435, 0.6832], ["As", "1a", 0.7669, 0.2855, 0.1136], ["As", "1a", 0.8032, 0.3612, 0.8104], ["As", "1a", 0.836, 0.4308, 0.5079], ["As", "1a", 0.8742, 0.5021, 0.2193], ["As", "1a", 0.9155, 0.5848, 0.917], ["As", "1a", 0.9494, 0.6567, 0.6188], ["As", "1a", 0.9932, 0.7295, 0.3248], ["N", "1a", 0.7264, 0.2146, 0.3984]], "relaxed_in": "r²SCAN", "starting_structure": "a calculated one from the Open Quantum Materials Database"}, "values": {"host_band_gap_eV": 1.07, "stable_charges": [1, -2, -3], "transition_levels": [{"charges": "+1/-2", "above_valence_band_eV": 0.47, "below_conduction_band_eV": 0.6}, {"charges": "-2/-3", "above_valence_band_eV": 0.49, "below_conduction_band_eV": 0.58}], "formation_energy_with_fermi_level_at_valence_band_top_eV": {"+1": 2.99, "0": 3.81, "-1": 4.11, "-2": 4.41, "-3": 4.9}, "formation_energy_with_fermi_level_in_mid_gap_eV": 3.3, "growth_for_these_energies": {"favours_the_defect": "most", "chemical_potentials_from_elements_at_0_K_eV": {"Ga": -0.28}, "in_equilibrium_with": ["the phases into which the crystal would decompose, in its place", "N₂ gas at 1000 K and 1 bar", "solid GaN from the Materials Project"]}, "opposite_growth": {"chemical_potentials_from_elements_at_0_K_eV": {"Ga": 0.0}, "in_equilibrium_with": ["the phases into which the crystal would decompose, in its place", "elemental Ga"], "adds_to_formation_energy_eV": 0.28}, "unpaired_electrons": {"+1": 0, "-2": 1, "-3": 0}}, "ground_state": {"method": "r²SCAN", "program": "our DFT code", "energy_above_hull_meV_per_atom": 28, "magnetic_order": "none"}, "notes_on_the_results": {"notes": ["Aligned by the mean electrostatic potential, HSE06's valence-band top lies 0.16 eV below r²SCAN's, and its conduction-band bottom 0.25 eV above r²SCAN's, whose gap is 0.65 eV with the supercell's settings. Unless it is said below, a deep level stays put while those edges move, so its depth changes by that edge's shift.", "The level (+1/−2) takes more than one electron at once (negative U), and there the charge 0 lies 0.34 eV higher and −1 lies 0.18 eV higher. At a charge of −2 the hole has a wide orbital made of the band's own states, so that hole's energy is counted from the valence-band top, and moves with it from r²SCAN to HSE06.", "At a charge of −3, its 4 nearest As (at first 2.43 to 2.48 Å away) move about 0.25 Å inwards. At a charge of −2, with one unpaired electron and 34% of the atoms' spin on one As, its 4 nearest As (at first 2.43 to 2.48 Å away) move about 0.25 Å inwards. At a charge of +1, one As atom nearby moves 2.3 Å, into the empty site, and then has 3 As at 2.48 Å.", "These energies put the crystal 28 meV per atom above its competing phases of other formulas, which is within the functional's error, so it is taken as level with them, which narrows the chemical potentials' range or fixes them.", "The following capture's numbers are only for information, and aren't settled, since a carrier has a wide orbital, which so small a cell confines. At a charge of −2 the defect can capture an electron from the conduction-band bottom, which frees 0.57 eV. The atoms then move, by 2.3 amu^½ Å in mass-weighted distance, and give 0.17 eV to phonons, so the emission peaks at 0.41 eV. Of that relaxation, 0.04 eV is the correction for the cell's size, mostly for the ions' polarisation beyond it. The motion and its forces are only those within the cell. By the forces that set off that motion, the phonons' mean energy is 21 meV, and so the Huang–Rhys factor is 8.0. That makes the band 0.14 eV wide at half its height in the cold, and 0.22 eV at 300 K. The two states' parabolas cross 0.25 eV up, which is the classical barrier to capture without light. Any error in HSE06's gap passes into these energies.", "At a charge of +1 it has in effect become As on Ga's site beside a vacancy of As. No barrier to that change was calculated, so a plain vacancy may persist, with other levels. Only the nearest neighbours are listed, so longer bonds may be left out.", "The remaining notes are on the crystal's structure and ground state.", "At its size, the gap in r²SCAN is typically 20 to 40% too narrow, by our tests, and can be under half the real one."]}, "run_times": {"this_property": ["Our DFT code, r²SCAN single point (54 atoms, 12 k-points): 3.2 min on 4 vCPUs (Intel Xeon Platinum 8375C).", "Our DFT code, HSE06 single point (54 atoms, 4 k-points): 11 min on 32 vCPUs (AMD EPYC).", "Our DFT code, r²SCAN single point with band energies (54 atoms, 20 k-points, bands at 4 k-points): 61 s on 16 vCPUs (AMD EPYC).", "Our DFT code, r²SCAN DFPT Γ-point phonons, permittivity and Born charges with their ground state (54 atoms, 36 k-points, further k-points of its own for the field's response): 2.4 h on 16 vCPUs (AMD EPYC).", "pydefect, finite-size charge corrections, 42 runs: 2 s each on 4 vCPUs, summing to 84 s.", "Its runs, timed or not, include those on the perfect crystal, and any on an element, but not those behind its hull of competing phases."]}}